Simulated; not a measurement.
{"series": "Dopants on 2.08% of the O sites of SnO₂ (1.1×10²¹ cm⁻³)", "what_changes": "the dopant", "about": "These values are gathered from the members' own records, and the series may have further members that aren't given here. A pair of members is compared in the methods that have both. The methods disagree on it if two put it in opposite orders, each by more than any stated margin, and it's otherwise too close to tell if one is within that margin. Signs are counted likewise. A percentage is null where the mean size is within the margin. Agreement between methods doesn't show that they're right.", "quantities": [{"quantity": "free electrons for each dopant, with holes negative", "methods_and_checks": ["Plane-wave PAW calculations in VASP 6.6.1 (our patched build) of ordered supercells with the undoped lattice, on r²SCAN's structures (with rVV10 in a layered host), with no spin–orbit coupling. Our own script unfolds their bands onto the host's."], "members": [{"member": "H", "note": "In HSE06, r²SCAN, TASK and LAK its effect on the Fermi level is uncertain. In TASK it mixes so much with the band that its mass is rough.", "HSE06": 1.0, "r²SCAN": 1.0, "TASK": 1.0, "LAK": 1.0}, {"member": "F", "HSE06": 1.0, "r²SCAN": 1.0, "TASK": 1.0, "LAK": 1.0}, {"member": "S", "note": "It lowers its site's symmetry to the point group m. Another site or form lies close, and the other methods might prefer it. In r²SCAN, TASK and LAK a band edge isn't well defined. In HSE06 other states lie between the host's edges, so the cell's own gap is narrower.", "HSE06": 0.0, "r²SCAN": 0.0, "TASK": 0.0, "LAK": 0.0}, {"member": "Cl", "note": "Another site or form lies close, and the other methods might prefer it.", "HSE06": 1.0, "r²SCAN": 1.0, "TASK": 1.0, "LAK": 1.0}, {"member": "Se", "note": "It lowers its site's symmetry to the point group m. Another site or form lies close, and the other methods might prefer it. In HSE06, r²SCAN, TASK and LAK other states lie between the host's edges, so the cell's own gap is narrower.", "HSE06": 0.0, "r²SCAN": 0.0, "TASK": 0.0, "LAK": 0.0}, {"member": "Br", "note": "It lowers its site's symmetry to the point group m. Another site or form lies close, and the other methods might prefer it.", "HSE06": 1.0, "r²SCAN": 1.0, "TASK": 1.0, "LAK": 1.0}, {"member": "I", "note": "It lowers its site's symmetry to the point group m. Another site or form lies close, and the other methods might prefer it. In HSE06, r²SCAN, TASK and LAK its effect on the Fermi level is uncertain.", "HSE06": 1.0, "r²SCAN": 1.0, "TASK": 1.0, "LAK": 1.0}], "agreement": {"margin": 0.15, "all methods": {"on_each_member's_sign": {"agree": 5, "disagree": 0, "too_close_to_tell": 2}, "on_each_pair's_order": {"agree": 10, "disagree": 0, "too_close_to_tell": 11}}, "r²SCAN against HSE06": {"on_each_member's_sign": {"agree": 5, "disagree": 0, "too_close_to_tell": 2}, "on_each_pair's_order": {"agree": 10, "disagree": 0, "too_close_to_tell": 11}, "mean_difference": 0.0, "mean_absolute_difference_as_percent_of_the_mean_size": 0.0, "mean_absolute_difference_in_changes_between_members_as_percent_of_their_mean_size": 0.0}, "TASK against HSE06": {"on_each_member's_sign": {"agree": 5, "disagree": 0, "too_close_to_tell": 2}, "on_each_pair's_order": {"agree": 10, "disagree": 0, "too_close_to_tell": 11}, "mean_difference": 0.0, "mean_absolute_difference_as_percent_of_the_mean_size": 0.0, "mean_absolute_difference_in_changes_between_members_as_percent_of_their_mean_size": 0.0}, "LAK against HSE06": {"on_each_member's_sign": {"agree": 5, "disagree": 0, "too_close_to_tell": 2}, "on_each_pair's_order": {"agree": 10, "disagree": 0, "too_close_to_tell": 11}, "mean_difference": 0.0, "mean_absolute_difference_as_percent_of_the_mean_size": 0.0, "mean_absolute_difference_in_changes_between_members_as_percent_of_their_mean_size": 0.0}}}, {"quantity": "the gap between the cell's own filled and empty bands, at the undoped lattice, in eV", "methods_and_checks": ["Plane-wave PAW calculations in VASP 6.6.1 (our patched build) of ordered supercells with the undoped lattice, on r²SCAN's structures (with rVV10 in a layered host), with no spin–orbit coupling. Our own script unfolds their bands onto the host's. It's over the k-points that were run, and counts the dopant's own bands. It's negative where they overlap, and isn't given where the carriers are clearly free or a band is partly filled."], "members": [{"member": "H", "note": "In HSE06, r²SCAN, TASK and LAK its effect on the Fermi level is uncertain. In TASK it mixes so much with the band that its mass is rough."}, {"member": "S", "note": "It lowers its site's symmetry to the point group m. Another site or form lies close, and the other methods might prefer it. In r²SCAN, TASK and LAK a band edge isn't well defined. In HSE06 other states lie between the host's edges, so the cell's own gap is narrower.", "HSE06": 2.343, "r²SCAN": 1.557, "TASK": 2.363, "LAK": 1.995}, {"member": "Cl", "note": "Another site or form lies close, and the other methods might prefer it."}, {"member": "Se", "note": "It lowers its site's symmetry to the point group m. Another site or form lies close, and the other methods might prefer it. In HSE06, r²SCAN, TASK and LAK other states lie between the host's edges, so the cell's own gap is narrower.", "HSE06": 2.025, "r²SCAN": 1.325, "TASK": 2.099, "LAK": 1.721}, {"member": "Br", "note": "It lowers its site's symmetry to the point group m. Another site or form lies close, and the other methods might prefer it."}, {"member": "I", "note": "It lowers its site's symmetry to the point group m. Another site or form lies close, and the other methods might prefer it. In HSE06, r²SCAN, TASK and LAK its effect on the Fermi level is uncertain."}], "agreement": {"margin": 0.01, "all methods": {"on_each_member's_sign": {"agree": 2, "disagree": 0}, "on_each_pair's_order": {"agree": 1, "disagree": 0}}, "r²SCAN against HSE06": {"on_each_member's_sign": {"agree": 2, "disagree": 0}, "on_each_pair's_order": {"agree": 1, "disagree": 0}, "mean_difference": -0.743, "mean_absolute_difference_as_percent_of_the_mean_size": 34.0, "mean_absolute_difference_in_changes_between_members_as_percent_of_their_mean_size": 27.0}, "TASK against HSE06": {"on_each_member's_sign": {"agree": 2, "disagree": 0}, "on_each_pair's_order": {"agree": 1, "disagree": 0}, "mean_difference": 0.047, "mean_absolute_difference_as_percent_of_the_mean_size": 2.2, "mean_absolute_difference_in_changes_between_members_as_percent_of_their_mean_size": 17.0}, "LAK against HSE06": {"on_each_member's_sign": {"agree": 2, "disagree": 0}, "on_each_pair's_order": {"agree": 1, "disagree": 0}, "mean_difference": -0.326, "mean_absolute_difference_as_percent_of_the_mean_size": 14.9, "mean_absolute_difference_in_changes_between_members_as_percent_of_their_mean_size": 13.8}}}, {"quantity": "the change in the gap between the host's band edges, at the undoped lattice, in eV", "methods_and_checks": ["Plane-wave PAW calculations in VASP 6.6.1 (our patched build) of ordered supercells with the undoped lattice, on r²SCAN's structures (with rVV10 in a layered host), with no spin–orbit coupling. Our own script unfolds their bands onto the host's. None of these functionals has the carriers' dynamical screening, which narrows a real doped crystal's gap, and only the hybrid has part of their exchange. The gap's narrowing by carriers missed our check: for Si in β-Ga₂O₃ and Zn in GaAs, HSE06 gave only about 12% of that inferred from measurements, and the meta-GGAs about 5%. For 11 isovalent dopants in tetrahedral hosts and In₂O₃, HSE06's change of gap, with the lattice free, always had the measured sign, and a median error of 0.02 eV, or 18% (15 to 34% in the meta-GGAs). It missed our check on the differences between one host's dopants. The array's shape matters. For 147 dopants in two shapes of cell, scaled to one concentration, r²SCAN's change of gap differed by a median of 0.012 eV (28% of it), and for one in ten by over 0.04 eV, or more than its own size. The edges are the host's own, at Γ and at Γ, and each is the mean of any states that the dopant splits, at one k-point of the cell. Its own states, a split-off one or another valley may lie further into the gap."], "members": [{"member": "H", "note": "In HSE06, r²SCAN, TASK and LAK its effect on the Fermi level is uncertain. In TASK it mixes so much with the band that its mass is rough.", "HSE06": 0.17, "r²SCAN": 0.271, "TASK": 0.222, "LAK": 0.248}, {"member": "F", "HSE06": -0.161, "r²SCAN": -0.057, "TASK": -0.066, "LAK": -0.063}, {"member": "S", "note": "It lowers its site's symmetry to the point group m. Another site or form lies close, and the other methods might prefer it. In r²SCAN, TASK and LAK a band edge isn't well defined. In HSE06 other states lie between the host's edges, so the cell's own gap is narrower.", "HSE06": 0.196}, {"member": "Cl", "note": "Another site or form lies close, and the other methods might prefer it.", "HSE06": -0.106, "r²SCAN": 0.004, "TASK": -0.021, "LAK": 0.011}, {"member": "Se", "note": "It lowers its site's symmetry to the point group m. Another site or form lies close, and the other methods might prefer it. In HSE06, r²SCAN, TASK and LAK other states lie between the host's edges, so the cell's own gap is narrower.", "HSE06": 0.191, "r²SCAN": 0.21, "TASK": 0.187, "LAK": 0.206}, {"member": "Br", "note": "It lowers its site's symmetry to the point group m. Another site or form lies close, and the other methods might prefer it.", "HSE06": -0.105, "r²SCAN": 0.019, "TASK": -0.018, "LAK": 0.025}, {"member": "I", "note": "It lowers its site's symmetry to the point group m. Another site or form lies close, and the other methods might prefer it. In HSE06, r²SCAN, TASK and LAK its effect on the Fermi level is uncertain.", "HSE06": 0.025, "r²SCAN": 0.176, "TASK": 0.123, "LAK": 0.174}], "agreement": {"margin": 0.01, "all methods": {"on_each_member's_sign": {"agree": 4, "disagree": 2}, "on_each_pair's_order": {"agree": 13, "disagree": 1, "too_close_to_tell": 1}}, "r²SCAN against HSE06": {"on_each_member's_sign": {"agree": 4, "disagree": 1, "too_close_to_tell": 1}, "on_each_pair's_order": {"agree": 13, "disagree": 1, "too_close_to_tell": 1}, "mean_difference": 0.101, "mean_absolute_difference_as_percent_of_the_mean_size": 80.3, "mean_absolute_difference_in_changes_between_members_as_percent_of_their_mean_size": 27.0}, "TASK against HSE06": {"on_each_member's_sign": {"agree": 6, "disagree": 0}, "on_each_pair's_order": {"agree": 13, "disagree": 1, "too_close_to_tell": 1}, "mean_difference": 0.0688, "mean_absolute_difference_as_percent_of_the_mean_size": 55.5, "mean_absolute_difference_in_changes_between_members_as_percent_of_their_mean_size": 23.6}, "LAK against HSE06": {"on_each_member's_sign": {"agree": 4, "disagree": 2}, "on_each_pair's_order": {"agree": 13, "disagree": 1, "too_close_to_tell": 1}, "mean_difference": 0.0978, "mean_absolute_difference_as_percent_of_the_mean_size": 77.4, "mean_absolute_difference_in_changes_between_members_as_percent_of_their_mean_size": 31.1}}}, {"quantity": "the change in the gap once the lattice is free, in eV", "methods_and_checks": ["Plane-wave PAW calculations in VASP 6.6.1 (our patched build) of ordered supercells with the undoped lattice, on r²SCAN's structures (with rVV10 in a layered host), with no spin–orbit coupling. Our own script unfolds their bands onto the host's. None of these functionals has the carriers' dynamical screening, which narrows a real doped crystal's gap, and only the hybrid has part of their exchange. The gap's narrowing by carriers missed our check: for Si in β-Ga₂O₃ and Zn in GaAs, HSE06 gave only about 12% of that inferred from measurements, and the meta-GGAs about 5%. For 11 isovalent dopants in tetrahedral hosts and In₂O₃, HSE06's change of gap, with the lattice free, always had the measured sign, and a median error of 0.02 eV, or 18% (15 to 34% in the meta-GGAs). It missed our check on the differences between one host's dopants. The array's shape matters. For 147 dopants in two shapes of cell, scaled to one concentration, r²SCAN's change of gap differed by a median of 0.012 eV (28% of it), and for one in ten by over 0.04 eV, or more than its own size. The edges are the host's own, at Γ and at Γ, and each is the mean of any states that the dopant splits, at one k-point of the cell. Its own states, a split-off one or another valley may lie further into the gap. To that is added the undoped host's change of gap, in r²SCAN, under the strain that would free the doped cell."], "members": [{"member": "H", "note": "In HSE06, r²SCAN, TASK and LAK its effect on the Fermi level is uncertain. In TASK it mixes so much with the band that its mass is rough.", "HSE06": 0.078, "r²SCAN": 0.179, "TASK": 0.13, "LAK": 0.156}, {"member": "F", "HSE06": -0.278, "r²SCAN": -0.174, "TASK": -0.183, "LAK": -0.179}, {"member": "S", "note": "It lowers its site's symmetry to the point group m. Another site or form lies close, and the other methods might prefer it. In r²SCAN, TASK and LAK a band edge isn't well defined. In HSE06 other states lie between the host's edges, so the cell's own gap is narrower.", "HSE06": 0.03}, {"member": "Cl", "note": "Another site or form lies close, and the other methods might prefer it.", "HSE06": -0.358, "r²SCAN": -0.248, "TASK": -0.273, "LAK": -0.241}, {"member": "Se", "note": "It lowers its site's symmetry to the point group m. Another site or form lies close, and the other methods might prefer it. In HSE06, r²SCAN, TASK and LAK other states lie between the host's edges, so the cell's own gap is narrower.", "HSE06": -0.024, "r²SCAN": -0.005, "TASK": -0.028, "LAK": -0.009}, {"member": "Br", "note": "It lowers its site's symmetry to the point group m. Another site or form lies close, and the other methods might prefer it.", "HSE06": -0.402, "r²SCAN": -0.277, "TASK": -0.315, "LAK": -0.271}, {"member": "I", "note": "It lowers its site's symmetry to the point group m. Another site or form lies close, and the other methods might prefer it. In HSE06, r²SCAN, TASK and LAK its effect on the Fermi level is uncertain.", "HSE06": -0.358, "r²SCAN": -0.207, "TASK": -0.26, "LAK": -0.209}], "agreement": {"margin": 0.01, "all methods": {"on_each_member's_sign": {"agree": 5, "disagree": 0, "too_close_to_tell": 1}, "on_each_pair's_order": {"agree": 14, "disagree": 0, "too_close_to_tell": 1}}, "r²SCAN against HSE06": {"on_each_member's_sign": {"agree": 5, "disagree": 0, "too_close_to_tell": 1}, "on_each_pair's_order": {"agree": 14, "disagree": 0, "too_close_to_tell": 1}, "mean_difference": 0.102, "mean_absolute_difference_as_percent_of_the_mean_size": 40.7, "mean_absolute_difference_in_changes_between_members_as_percent_of_their_mean_size": 21.2}, "TASK against HSE06": {"on_each_member's_sign": {"agree": 6, "disagree": 0}, "on_each_pair's_order": {"agree": 14, "disagree": 0, "too_close_to_tell": 1}, "mean_difference": 0.0688, "mean_absolute_difference_as_percent_of_the_mean_size": 28.1, "mean_absolute_difference_in_changes_between_members_as_percent_of_their_mean_size": 18.4}, "LAK against HSE06": {"on_each_member's_sign": {"agree": 5, "disagree": 0, "too_close_to_tell": 1}, "on_each_pair's_order": {"agree": 14, "disagree": 0, "too_close_to_tell": 1}, "mean_difference": 0.0982, "mean_absolute_difference_as_percent_of_the_mean_size": 39.3, "mean_absolute_difference_in_changes_between_members_as_percent_of_their_mean_size": 24.3}}}, {"quantity": "the Fermi level's depth into the conduction band, in eV", "methods_and_checks": ["Plane-wave PAW calculations in VASP 6.6.1 (our patched build) of ordered supercells with the undoped lattice, on r²SCAN's structures (with rVV10 in a layered host), with no spin–orbit coupling. Our own script unfolds their bands onto the host's. The rise of the absorption edge, or of the Fermi level over the valence edge, missed our check: for 10 donors in oxides and GaN, HSE06's was always above the measured one, by a median of 0.24 eV, or 82%, and the meta-GGAs' by 0.23 to 0.29 eV. It had the right order in 39 of the 41 pairs of one lab's samples that differ by over 0.05 eV. Between two shapes of cell, for 120 donors and acceptors in r²SCAN, the dopant's effect on the Fermi level differed by a median of 0.006 eV (2% of its depth), and for one in ten by over 0.04 eV (9%). Its effect on the mass differed by under 4% of the mass for nine in ten."], "members": [{"member": "H", "note": "In HSE06, r²SCAN, TASK and LAK its effect on the Fermi level is uncertain. In TASK it mixes so much with the band that its mass is rough.", "HSE06": 0.985, "r²SCAN": 0.924, "TASK": 0.832, "LAK": 0.886}, {"member": "F", "HSE06": 1.332, "r²SCAN": 1.274, "TASK": 1.19, "LAK": 1.23}, {"member": "Cl", "note": "Another site or form lies close, and the other methods might prefer it.", "HSE06": 1.347, "r²SCAN": 1.286, "TASK": 1.204, "LAK": 1.242}, {"member": "Br", "note": "It lowers its site's symmetry to the point group m. Another site or form lies close, and the other methods might prefer it.", "HSE06": 1.352, "r²SCAN": 1.291, "TASK": 1.21, "LAK": 1.247}, {"member": "I", "note": "It lowers its site's symmetry to the point group m. Another site or form lies close, and the other methods might prefer it. In HSE06, r²SCAN, TASK and LAK its effect on the Fermi level is uncertain.", "HSE06": 1.359, "r²SCAN": 1.296, "TASK": 1.218, "LAK": 1.254}], "agreement": {"margin": 0.03, "all methods": {"on_each_member's_sign": {"agree": 5, "disagree": 0}, "on_each_pair's_order": {"agree": 4, "disagree": 0, "too_close_to_tell": 6}}, "r²SCAN against HSE06": {"on_each_member's_sign": {"agree": 5, "disagree": 0}, "on_each_pair's_order": {"agree": 4, "disagree": 0, "too_close_to_tell": 6}, "mean_difference": -0.0608, "mean_absolute_difference_as_percent_of_the_mean_size": 4.8, "mean_absolute_difference_in_changes_between_members_as_percent_of_their_mean_size": 1.3}, "TASK against HSE06": {"on_each_member's_sign": {"agree": 5, "disagree": 0}, "on_each_pair's_order": {"agree": 4, "disagree": 0, "too_close_to_tell": 6}, "mean_difference": -0.144, "mean_absolute_difference_as_percent_of_the_mean_size": 11.3, "mean_absolute_difference_in_changes_between_members_as_percent_of_their_mean_size": 3.3}, "LAK against HSE06": {"on_each_member's_sign": {"agree": 5, "disagree": 0}, "on_each_pair's_order": {"agree": 4, "disagree": 0, "too_close_to_tell": 6}, "mean_difference": -0.103, "mean_absolute_difference_as_percent_of_the_mean_size": 8.1, "mean_absolute_difference_in_changes_between_members_as_percent_of_their_mean_size": 2.0}}}, {"quantity": "the electrons' optical mass, in free electron masses", "methods_and_checks": ["Plane-wave PAW calculations in VASP 6.6.1 (our patched build) of ordered supercells with the undoped lattice, on r²SCAN's structures (with rVV10 in a layered host), with no spin–orbit coupling. Our own script unfolds their bands onto the host's. The masses missed our check against measured plasma energies: for 10 pairs of host and dopant, HSE06's median error was 32%, and the meta-GGAs' 19 to 34%. In HSE06, Mo in In₂O₃ got no mass, and counts as a miss. P in Ge was within 1%, Sn in In₂O₃ about 10% too light, C in GaAs 45% too heavy, and Nb in SrTiO₃ 65% too light. Two labs' masses for Al in ZnO themselves differ by a factor of 1.8. Between two shapes of cell, for 120 donors and acceptors in r²SCAN, the dopant's effect on the Fermi level differed by a median of 0.006 eV (2% of its depth), and for one in ten by over 0.04 eV (9%). Its effect on the mass differed by under 4% of the mass for nine in ten."], "members": [{"member": "H", "note": "In HSE06, r²SCAN, TASK and LAK its effect on the Fermi level is uncertain. In TASK it mixes so much with the band that its mass is rough.", "HSE06": 0.508, "r²SCAN": 0.555, "TASK": 0.606, "LAK": 0.574}, {"member": "F", "HSE06": 0.382, "r²SCAN": 0.411, "TASK": 0.419, "LAK": 0.413}, {"member": "Cl", "note": "Another site or form lies close, and the other methods might prefer it.", "HSE06": 0.378, "r²SCAN": 0.406, "TASK": 0.414, "LAK": 0.409}, {"member": "Br", "note": "It lowers its site's symmetry to the point group m. Another site or form lies close, and the other methods might prefer it.", "HSE06": 0.378, "r²SCAN": 0.406, "TASK": 0.414, "LAK": 0.409}, {"member": "I", "note": "It lowers its site's symmetry to the point group m. Another site or form lies close, and the other methods might prefer it. In HSE06, r²SCAN, TASK and LAK its effect on the Fermi level is uncertain.", "HSE06": 0.379, "r²SCAN": 0.408, "TASK": 0.415, "LAK": 0.41}], "agreement": {"margin": 0.04, "all methods": {"on_each_member's_sign": {"agree": 5, "disagree": 0}, "on_each_pair's_order": {"agree": 4, "disagree": 0, "too_close_to_tell": 6}}, "r²SCAN against HSE06": {"on_each_member's_sign": {"agree": 5, "disagree": 0}, "on_each_pair's_order": {"agree": 4, "disagree": 0, "too_close_to_tell": 6}, "mean_difference": 0.0322, "mean_absolute_difference_as_percent_of_the_mean_size": 8.0, "mean_absolute_difference_in_changes_between_members_as_percent_of_their_mean_size": 14.8}, "TASK against HSE06": {"on_each_member's_sign": {"agree": 5, "disagree": 0}, "on_each_pair's_order": {"agree": 4, "disagree": 0, "too_close_to_tell": 6}, "mean_difference": 0.0486, "mean_absolute_difference_as_percent_of_the_mean_size": 12.0, "mean_absolute_difference_in_changes_between_members_as_percent_of_their_mean_size": 47.3}, "LAK against HSE06": {"on_each_member's_sign": {"agree": 5, "disagree": 0}, "on_each_pair's_order": {"agree": 4, "disagree": 0, "too_close_to_tell": 6}, "mean_difference": 0.038, "mean_absolute_difference_as_percent_of_the_mean_size": 9.4, "mean_absolute_difference_in_changes_between_members_as_percent_of_their_mean_size": 26.5}}}, {"quantity": "the electrons' optical mass over that of the undoped host's rigid bands with as many, less one, in %", "methods_and_checks": ["Plane-wave PAW calculations in VASP 6.6.1 (our patched build) of ordered supercells with the undoped lattice, on r²SCAN's structures (with rVV10 in a layered host), with no spin–orbit coupling. Our own script unfolds their bands onto the host's. Between two shapes of cell, for 120 donors and acceptors in r²SCAN, the dopant's effect on the Fermi level differed by a median of 0.006 eV (2% of its depth), and for one in ten by over 0.04 eV (9%). Its effect on the mass differed by under 4% of the mass for nine in ten."], "members": [{"member": "H", "note": "In HSE06, r²SCAN, TASK and LAK its effect on the Fermi level is uncertain. In TASK it mixes so much with the band that its mass is rough.", "HSE06": 32.0, "r²SCAN": 37.0, "TASK": 47.0, "LAK": 41.0}, {"member": "F", "HSE06": -1.0, "r²SCAN": 1.0, "TASK": 1.0, "LAK": 1.0}, {"member": "Cl", "note": "Another site or form lies close, and the other methods might prefer it.", "HSE06": -2.0, "r²SCAN": 0.0, "TASK": 0.0, "LAK": 0.0}, {"member": "Br", "note": "It lowers its site's symmetry to the point group m. Another site or form lies close, and the other methods might prefer it.", "HSE06": -2.0, "r²SCAN": 0.0, "TASK": 0.0, "LAK": 0.0}, {"member": "I", "note": "It lowers its site's symmetry to the point group m. Another site or form lies close, and the other methods might prefer it. In HSE06, r²SCAN, TASK and LAK its effect on the Fermi level is uncertain.", "HSE06": -2.0, "r²SCAN": 1.0, "TASK": 0.0, "LAK": 1.0}], "agreement": {"margin": 8.0, "all methods": {"on_each_member's_sign": {"agree": 1, "disagree": 0, "too_close_to_tell": 4}, "on_each_pair's_order": {"agree": 4, "disagree": 0, "too_close_to_tell": 6}}, "r²SCAN against HSE06": {"on_each_member's_sign": {"agree": 1, "disagree": 0, "too_close_to_tell": 4}, "on_each_pair's_order": {"agree": 4, "disagree": 0, "too_close_to_tell": 6}, "mean_difference": 2.8, "mean_absolute_difference_as_percent_of_the_mean_size": null, "mean_absolute_difference_in_changes_between_members_as_percent_of_their_mean_size": 10.1}, "TASK against HSE06": {"on_each_member's_sign": {"agree": 1, "disagree": 0, "too_close_to_tell": 4}, "on_each_pair's_order": {"agree": 4, "disagree": 0, "too_close_to_tell": 6}, "mean_difference": 4.6, "mean_absolute_difference_as_percent_of_the_mean_size": null, "mean_absolute_difference_in_changes_between_members_as_percent_of_their_mean_size": 37.7}, "LAK against HSE06": {"on_each_member's_sign": {"agree": 1, "disagree": 0, "too_close_to_tell": 4}, "on_each_pair's_order": {"agree": 4, "disagree": 0, "too_close_to_tell": 6}, "mean_difference": 3.6, "mean_absolute_difference_as_percent_of_the_mean_size": null, "mean_absolute_difference_in_changes_between_members_as_percent_of_their_mean_size": 21.7}}}, {"quantity": "the rise of the vertical absorption edge with electrons, at the undoped lattice, in eV", "methods_and_checks": ["Plane-wave PAW calculations in VASP 6.6.1 (our patched build) of ordered supercells with the undoped lattice, on r²SCAN's structures (with rVV10 in a layered host), with no spin–orbit coupling. Our own script unfolds their bands onto the host's. None of these functionals has the carriers' dynamical screening, which narrows a real doped crystal's gap, and only the hybrid has part of their exchange. The rise of the absorption edge, or of the Fermi level over the valence edge, missed our check: for 10 donors in oxides and GaN, HSE06's was always above the measured one, by a median of 0.24 eV, or 82%, and the meta-GGAs' by 0.23 to 0.29 eV. It had the right order in 39 of the 41 pairs of one lab's samples that differ by over 0.05 eV."], "members": [{"member": "H", "note": "In HSE06, r²SCAN, TASK and LAK its effect on the Fermi level is uncertain. In TASK it mixes so much with the band that its mass is rough.", "HSE06": 1.345, "r²SCAN": 1.386, "TASK": 1.248, "LAK": 1.326}, {"member": "F", "HSE06": 1.361, "r²SCAN": 1.408, "TASK": 1.318, "LAK": 1.359}, {"member": "Cl", "note": "Another site or form lies close, and the other methods might prefer it.", "HSE06": 1.432, "r²SCAN": 1.481, "TASK": 1.377, "LAK": 1.446}, {"member": "Br", "note": "It lowers its site's symmetry to the point group m. Another site or form lies close, and the other methods might prefer it.", "HSE06": 1.437, "r²SCAN": 1.501, "TASK": 1.385, "LAK": 1.464}, {"member": "I", "note": "It lowers its site's symmetry to the point group m. Another site or form lies close, and the other methods might prefer it. In HSE06, r²SCAN, TASK and LAK its effect on the Fermi level is uncertain.", "HSE06": 1.574, "r²SCAN": 1.663, "TASK": 1.535, "LAK": 1.62}], "agreement": {"margin": 0.03, "all methods": {"on_each_member's_sign": {"agree": 5, "disagree": 0}, "on_each_pair's_order": {"agree": 8, "disagree": 0, "too_close_to_tell": 2}}, "r²SCAN against HSE06": {"on_each_member's_sign": {"agree": 5, "disagree": 0}, "on_each_pair's_order": {"agree": 8, "disagree": 0, "too_close_to_tell": 2}, "mean_difference": 0.058, "mean_absolute_difference_as_percent_of_the_mean_size": 4.1, "mean_absolute_difference_in_changes_between_members_as_percent_of_their_mean_size": 21.2}, "TASK against HSE06": {"on_each_member's_sign": {"agree": 5, "disagree": 0}, "on_each_pair's_order": {"agree": 8, "disagree": 0, "too_close_to_tell": 2}, "mean_difference": -0.0572, "mean_absolute_difference_as_percent_of_the_mean_size": 4.0, "mean_absolute_difference_in_changes_between_members_as_percent_of_their_mean_size": 24.0}, "LAK against HSE06": {"on_each_member's_sign": {"agree": 5, "disagree": 0}, "on_each_pair's_order": {"agree": 8, "disagree": 0, "too_close_to_tell": 2}, "mean_difference": 0.0132, "mean_absolute_difference_as_percent_of_the_mean_size": 1.5, "mean_absolute_difference_in_changes_between_members_as_percent_of_their_mean_size": 29.8}}}, {"quantity": "the lattice's mean linear strain over the dopants' density, in Å³", "methods_and_checks": ["r²SCAN in VASP 6.6.1 (our patched build): the stress of an ordered supercell, relaxed at the undoped lattice, over the host's stiffness. Against measured lattices, for 17 dopants in Si, Ge, diamond, GaAs, GaSb and two oxides, the median error in the strain over the dopants' density was 0.25 Å³, or 9%, with every sign right, which passed our check. In those oxides, Nb's in SrTiO₃ was 1% too large, and Sn's in In₂O₃ 37% too small. It has no layered host."], "members": [{"member": "H", "note": "In HSE06, r²SCAN, TASK and LAK its effect on the Fermi level is uncertain. In TASK it mixes so much with the band that its mass is rough.", "r²SCAN": 2.2}, {"member": "F", "r²SCAN": 2.84}, {"member": "S", "note": "It lowers its site's symmetry to the point group m. Another site or form lies close, and the other methods might prefer it. In r²SCAN, TASK and LAK a band edge isn't well defined. In HSE06 other states lie between the host's edges, so the cell's own gap is narrower.", "r²SCAN": 4.3}, {"member": "Cl", "note": "Another site or form lies close, and the other methods might prefer it.", "r²SCAN": 6.43}, {"member": "Se", "note": "It lowers its site's symmetry to the point group m. Another site or form lies close, and the other methods might prefer it. In HSE06, r²SCAN, TASK and LAK other states lie between the host's edges, so the cell's own gap is narrower.", "r²SCAN": 5.61}, {"member": "Br", "note": "It lowers its site's symmetry to the point group m. Another site or form lies close, and the other methods might prefer it.", "r²SCAN": 7.63}, {"member": "I", "note": "It lowers its site's symmetry to the point group m. Another site or form lies close, and the other methods might prefer it. In HSE06, r²SCAN, TASK and LAK its effect on the Fermi level is uncertain.", "r²SCAN": 9.89}]}, {"quantity": "the scattering potential for electrons, in eV Å³", "methods_and_checks": ["Plane-wave PAW calculations in VASP 6.6.1 (our patched build) of ordered supercells with the undoped lattice, on r²SCAN's structures (with rVV10 in a layered host), with no spin–orbit coupling. Our own script unfolds their bands onto the host's. The array folds host states near the conduction edge onto each other, and the dopant's self-consistent potential mixes them. The scattering potential is the root-mean-square matrix element between those that first become nearly level, about 1.50 eV from the edge and 0.65 Å⁻¹ apart, times the cell's volume. Where a second band is nearly level at the same wavevector, the mean includes the element with it too, which may be zero by symmetry. In the Born approximation the rate of scattering between them goes as its square. It isn't a mobility, and says nothing of scattering between other states. It's left out where the dopant mixes them strongly with further levels. It hasn't been checked against measurements."], "members": [{"member": "H", "note": "In HSE06, r²SCAN, TASK and LAK its effect on the Fermi level is uncertain. In TASK it mixes so much with the band that its mass is rough.", "HSE06": 210.0, "r²SCAN": 200.0, "TASK": 210.0, "LAK": 210.0}, {"member": "F", "HSE06": 38.0, "r²SCAN": 36.0, "TASK": 37.0, "LAK": 43.0}, {"member": "S", "note": "It lowers its site's symmetry to the point group m. Another site or form lies close, and the other methods might prefer it. In r²SCAN, TASK and LAK a band edge isn't well defined. In HSE06 other states lie between the host's edges, so the cell's own gap is narrower.", "HSE06": 22.0, "r²SCAN": 19.0, "TASK": 23.0, "LAK": 16.0}, {"member": "Cl", "note": "Another site or form lies close, and the other methods might prefer it.", "HSE06": 53.0, "r²SCAN": 48.0, "TASK": 58.0, "LAK": 48.0}, {"member": "Se", "note": "It lowers its site's symmetry to the point group m. Another site or form lies close, and the other methods might prefer it. In HSE06, r²SCAN, TASK and LAK other states lie between the host's edges, so the cell's own gap is narrower.", "HSE06": 45.0, "r²SCAN": 41.0, "TASK": 46.0, "LAK": 38.0}, {"member": "Br", "note": "It lowers its site's symmetry to the point group m. Another site or form lies close, and the other methods might prefer it.", "HSE06": 70.0, "r²SCAN": 62.0, "TASK": 74.0, "LAK": 62.0}, {"member": "I", "note": "It lowers its site's symmetry to the point group m. Another site or form lies close, and the other methods might prefer it. In HSE06, r²SCAN, TASK and LAK its effect on the Fermi level is uncertain.", "HSE06": 110.0, "r²SCAN": 100.0, "TASK": 120.0, "LAK": 110.0}], "agreement": {"margin": 10.0, "all methods": {"on_each_member's_sign": {"agree": 7, "disagree": 0}, "on_each_pair's_order": {"agree": 18, "disagree": 0, "too_close_to_tell": 3}}, "r²SCAN against HSE06": {"on_each_member's_sign": {"agree": 7, "disagree": 0}, "on_each_pair's_order": {"agree": 19, "disagree": 0, "too_close_to_tell": 2}, "mean_difference": -6.0, "mean_absolute_difference_as_percent_of_the_mean_size": 7.7, "mean_absolute_difference_in_changes_between_members_as_percent_of_their_mean_size": 5.7}, "TASK against HSE06": {"on_each_member's_sign": {"agree": 7, "disagree": 0}, "on_each_pair's_order": {"agree": 19, "disagree": 0, "too_close_to_tell": 2}, "mean_difference": 2.86, "mean_absolute_difference_as_percent_of_the_mean_size": 4.0, "mean_absolute_difference_in_changes_between_members_as_percent_of_their_mean_size": 6.3}, "LAK against HSE06": {"on_each_member's_sign": {"agree": 7, "disagree": 0}, "on_each_pair's_order": {"agree": 18, "disagree": 0, "too_close_to_tell": 3}, "mean_difference": -3.0, "mean_absolute_difference_as_percent_of_the_mean_size": 5.7, "mean_absolute_difference_in_changes_between_members_as_percent_of_their_mean_size": 8.0}}}]}